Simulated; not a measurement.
{"subject": "A step of wet etching: the Si–O bond of Si(CH₃)(OH)₂–OSiH₃, attacked in water by H₃O⁺ (hydrolysis), with 3 further water molecules", "context": "The cluster is a free molecule that stands for one site of a low-k organosilicate, with no lattice to hold it. The etchant is met in acid baths. Clusters and etchants are crossed systematically, so this needn't be a workable etch, and one step's rate isn't a film's etch rate.", "cluster_smiles": "C[Si:1](O)(O)[O:2][SiH3]", "etchant_smiles": "[OH3+:3]", "numbered_atoms": "1 is the centre, 2 leaves it, and 3 or an atom like it attacks. Protons on N, O, S and halogens are free to move, so the names are of the starting forms.", "total_charge": 1, "method": {"search": "A learned potential (OrbMol-v2), with a correction for the solvent that we fitted to DFT, searched at random for the complexes, intermediates and saddles, with protons passing directly or by way of the other molecules. It kept only paths on which the named etchant breaks the named bond, though a water may bind the centre too, and which leave the cluster's other bonds whole. So an attack by another of the molecules, on another bond or on a capping group may be faster. Most of that search ran on a quicker network that we taught to copy the potential, which then refined the lowest. All structures are closed shells, so no path by way of radicals, or of the solid's own electrons and holes, was searched.", "structures_and_vibrations": "B3LYP-D4 in PySCF, in a C-PCM continuum of water with SMD's radii (but at least 2 Å for metals), then converged the lowest candidates, followed each saddle downhill to both its ends by relaxations in short steps, and gave the vibrations, by differences of its forces. Its basis is def2-SVP on H to F, and def2-TZVP on heavier atoms without the main groups' f functions, with diffuse functions on N, chalcogens and halogens. Every structure, vibration and energy here is from DFT or beyond. ", "energies": "Final energies are single points by PySCF, in the def2-TZVPD basis with density fitting, in SMD's continuum of water at 25 °C, with SMD18's radii for Br and I and at least 2 Å for each metal. Elements past Kr have def2's scalar-relativistic core potentials, and there is no other relativity, no spin–orbit coupling and no counterpoise correction. The second continuum is C-PCM, with 1.2 times the van der Waals radii (1.32 Å for H, and at least 2.4 Å for metals) and no surface tensions. The values in a vacuum are on the same structures. There most ions with two or more negative charges don't bind their last electrons, which only the basis holds in. CCSD(T) is a composite estimate of its basis limit in a vacuum, with ωB97M-V's solvation energy added: Hartree–Fock in quadruple zeta, MP2's correlation extrapolated from triple and quadruple zeta (both by PySCF), and Psi4's DLPNO-CCSD(T) less its local MP2 in triple zeta, with its normal cut-offs, but for a tight one on pairs and looser ones on triples. The bases are jun-cc-pV(n+d)Z for H, B to F and Al to Cl, cc-pwCVnZ for the d block, and aug-cc-pwCVnZ less its highest diffuse shell for the heavier p block, with core potentials from Cu on. The d block's outer cores and the heavier p block's d shells are correlated, and other cores are frozen. On 14 small reactions of ours, the local approximation was 0.014 eV (0.6% of their mean size) from canonical CCSD(T) on average, and at most 0.04 eV (3%), and bound every complex a little too weakly.", "charges_and_bond_orders": "Charges, Wiberg's bond orders (both in intrinsic atomic orbitals) and frontier levels are ωB97M-V's in SMD. Atoms are numbered by their lines in that point's own structure, and angles are in degrees.", "free_energies": "A free energy adds to each method's energy the zero-point and thermal terms of a rigid rotor and harmonic oscillator, with Grimme's free-rotor entropy for soft modes, at 1 mol/L. Each state is the lowest arrangement that was found for it, with no symmetry number or entropy of conformers, so values are for one bond. Changes of conformer and of hydrogen bonds, the moves of protons away from an intermediate's centre or within the reactants' and products' complexes, and a metal's uptake of water are all taken to be fast.", "barriers_and_rates": "The barrier is the largest rise in free energy along the path, from the separate reactants, their complex, or any intermediate that is reached before that rise's top. B3LYP-D4, with estimated thermal terms, judges which minima off the path are so reached. But where such a minimum seemed deep enough to raise the barrier, and its way in lay within about 30 kJ/mol of that top, ωB97M-V at 25 °C settles it for all methods. Every method's barrier is along the path that is lowest by ωB97M-V, which needn't be its own lowest. Rates are Eyring's, with no tunnelling or recrossing. The continuum is that of pure water at 25 °C at every temperature, which is a rough stand-in for a hot or concentrated bath, and its own entropy is counted in the energy. Bringing molecules together costs a gas's entropy here, so a barrier from the separate reactants probably grows too fast with temperature, by roughly 15 kJ/mol in 100 K, and these rates give no reliable activation energy."}, "known_errors": "These calculations missed their check against measurements, in every method. On 31 measured rates of molecules in water, ωB97M-V's barriers are 13 kJ/mol (17%) off on average, which is over a hundredfold in rate. It orders 49 of 53 clearly different pairs of molecules' rates rightly, but its differences are about as far off as the measured ones are large. Against 19 etch rates of Si, Ge and their compounds, each taken as one site's barrier, it's 27 kJ/mol (30%) off, and orders only 16 of 21 clear pairs rightly, so it doesn't predict selectivities. Its 22 activation energies are 30 kJ/mol (51%) too low on average. No molecule tested an oxidation, fluoride's attack on Si, or any bond of Si or Ge but Si–O, and nothing tested HfO₂, ZrO₂, a low-k film or any III–V compound but AlN. For Si–O bonds, ωB97M-V's barriers are 13 kJ/mol (19%) too high on average for four methylsiloxanes with H₃O⁺ and OH⁻, but 30 (30%) too low against six etch rates of silica. H₃O⁺ has to stay beside the bond, and one of its own few waters attacks, so its barrier is probably higher than in a bath. Water's own path also runs in such a bath, so a barrier above water's doesn't mean that this etchant slows the step. In our own tests, three new searches in place of the one, with an earlier and less thorough way of following them up, moved 102 barriers by 4 kJ/mol (6%) on average, 13 of them by over 10, and by at most 26. Converging and vibrating the structures again in a triple-zeta basis on every atom moved 21 smaller cases' barriers by 1.2 kJ/mol (1.4%) on average, and by at most 4. The forces leave out the grid's response. Adding it, on a finer grid, moved 34 structures' free energies by 0.3 kJ/mol on average (0.4% of a typical barrier), and by at most 3.", "separate_reactants": {"about": "The zero of every level is the cluster alone at 1 mol/L, and the etchant together with its waters at 1 mol/L, each in the continuum.", "cluster": {"centre": "Si2", "centre's_charge": 1.86, "centre's_neighbours": [{"atoms": "Si2–O5", "group": "O(Si), which leaves", "length_ang": 1.635, "bond_order": 0.72, "charge": -1.02, "hydrogen_bonds_accepted": 0}, {"atoms": "Si2–C1", "group": "CH₃", "length_ang": 1.839, "bond_order": 0.8, "charge": -0.94, "angle_from_the_leaving_atom": 112}, {"atoms": "Si2–O3", "group": "OH", "length_ang": 1.648, "bond_order": 0.75, "charge": -0.91, "hydrogen_bonds_accepted": 0, "angle_from_the_leaving_atom": 110}, {"atoms": "Si2–O4", "group": "OH", "length_ang": 1.653, "bond_order": 0.74, "charge": -0.92, "hydrogen_bonds_accepted": 0, "angle_from_the_leaving_atom": 104}], "highest_filled_eV": -10.98, "lowest_empty_eV": 0.73}, "etchant_with_its_waters": {"molecules": "H₃O⁺ + 3 H₂O", "highest_filled_eV": -12.24, "imaginary_modes_counted_as_real_per_cm": ["30i"]}}, "mechanism": "associative: the centre takes a new group, and the bond breaks afterwards", "lowest_path_found": [{"point": "the reactants' complex", "molecules": "Si₂CH₈O₃ + H₃O⁺ + 3 H₂O", "energy_without_thermal_terms_by_ωB97M-V_kJ_per_mol": -38.6, "centre": "Si2", "centre's_charge": 1.85, "centre's_neighbours": [{"atoms": "Si2–O5", "group": "O(Si), which leaves", "length_ang": 1.632, "bond_order": 0.74, "charge": -1.01, "hydrogen_bonds_accepted": 0}, {"atoms": "Si2–C1", "group": "CH₃", "length_ang": 1.835, "bond_order": 0.82, "charge": -0.94, "angle_from_the_leaving_atom": 111}, {"atoms": "Si2–O3", "group": "OH", "length_ang": 1.671, "bond_order": 0.68, "charge": -0.87, "hydrogen_bonds_accepted": 1, "angle_from_the_leaving_atom": 108}, {"atoms": "Si2–O4", "group": "OH", "length_ang": 1.64, "bond_order": 0.76, "charge": -0.9, "hydrogen_bonds_accepted": 1, "angle_from_the_leaving_atom": 111}]}, {"point": "saddle 1", "what": "Between the two ends of its descents, Si2–O10 forms, H19 moves from O7 to O9 and H25 moves from O9 to O5.", "unstable_mode_per_cm": "261i", "that_mode_mostly_changes": ["O9–H25", "O5–H25"], "free_energy_at_25_C_kJ_per_mol": {"ωB97M-V": 87.1, "PBE0-D3(BJ)": 87.1, "r²SCAN-D4": 83.9, "LC-ωPBE-D3(BJ)": 88.0, "CCSD(T)": 92.5, "ωB97M-V in C-PCM": 86.5}, "energy_without_thermal_terms_by_ωB97M-V_kJ_per_mol": 22.4, "centre": "Si2", "centre's_charge": 1.79, "centre's_neighbours": [{"atoms": "Si2–O5", "group": "OH(Si), which leaves", "length_ang": 1.82, "bond_order": 0.46, "charge": -0.88, "hydrogen_bonds_accepted": 0}, {"atoms": "Si2–C1", "group": "CH₃", "length_ang": 1.853, "bond_order": 0.8, "charge": -0.92, "angle_from_the_leaving_atom": 95}, {"atoms": "Si2–O3", "group": "OH", "length_ang": 1.655, "bond_order": 0.74, "charge": -0.89, "hydrogen_bonds_accepted": 0, "angle_from_the_leaving_atom": 88}, {"atoms": "Si2–O4", "group": "OH", "length_ang": 1.668, "bond_order": 0.72, "charge": -0.87, "hydrogen_bonds_accepted": 1, "angle_from_the_leaving_atom": 91}, {"atoms": "Si2–O10", "group": "OH₂", "length_ang": 2.033, "bond_order": 0.34, "charge": -0.71, "hydrogen_bonds_accepted": 0, "angle_from_the_leaving_atom": 173}], "other_changing_bonds": [{"atoms": "O5–H25", "length_ang": 1.135, "bond_order": 0.49}, {"atoms": "O7–H19", "length_ang": 1.648, "bond_order": 0.14}, {"atoms": "O9–H25", "length_ang": 1.296, "bond_order": 0.34}], "other_imaginary_modes_counted_as_real_per_cm": ["67i"]}, {"point": "intermediate 1", "what": "an adduct", "molecules": "Si₂CH₁₁O₄⁺ + 3 H₂O", "free_energy_at_25_C_kJ_per_mol": {"ωB97M-V": 86.4, "PBE0-D3(BJ)": 87.5, "r²SCAN-D4": 85.2, "LC-ωPBE-D3(BJ)": 87.9, "CCSD(T)": 90.9, "ωB97M-V in C-PCM": 84.9}, "energy_without_thermal_terms_by_ωB97M-V_kJ_per_mol": 21.0, "centre": "Si2", "centre's_charge": 1.79, "centre's_neighbours": [{"atoms": "Si2–O5", "group": "OH(Si), which leaves", "length_ang": 1.847, "bond_order": 0.43, "charge": -0.85, "hydrogen_bonds_accepted": 0}, {"atoms": "Si2–C1", "group": "CH₃", "length_ang": 1.853, "bond_order": 0.81, "charge": -0.92, "angle_from_the_leaving_atom": 94}, {"atoms": "Si2–O3", "group": "OH", "length_ang": 1.655, "bond_order": 0.74, "charge": -0.89, "hydrogen_bonds_accepted": 0, "angle_from_the_leaving_atom": 87}, {"atoms": "Si2–O4", "group": "OH", "length_ang": 1.668, "bond_order": 0.72, "charge": -0.87, "hydrogen_bonds_accepted": 1, "angle_from_the_leaving_atom": 90}, {"atoms": "Si2–O10", "group": "OH₂", "length_ang": 1.987, "bond_order": 0.36, "charge": -0.7, "hydrogen_bonds_accepted": 0, "angle_from_the_leaving_atom": 173}]}, {"point": "saddle 2", "what": "Between the two ends of its descents, Si2–O5 breaks and H27 moves from O10 to O7.", "unstable_mode_per_cm": "503i", "that_mode_mostly_changes": ["O10–H27", "O7–H27"], "free_energy_at_25_C_kJ_per_mol": {"ωB97M-V": 87.7, "PBE0-D3(BJ)": 86.7, "r²SCAN-D4": 82.8, "LC-ωPBE-D3(BJ)": 88.7, "CCSD(T)": 94.6, "ωB97M-V in C-PCM": 86.9}, "energy_without_thermal_terms_by_ωB97M-V_kJ_per_mol": 27.7, "centre": "Si2", "centre's_charge": 1.8, "centre's_neighbours": [{"atoms": "Si2–O5", "group": "OH(Si), which leaves", "length_ang": 2.107, "bond_order": 0.27, "charge": -0.85, "hydrogen_bonds_accepted": 0}, {"atoms": "Si2–C1", "group": "CH₃", "length_ang": 1.855, "bond_order": 0.81, "charge": -0.92, "angle_from_the_leaving_atom": 87}, {"atoms": "Si2–O3", "group": "OH", "length_ang": 1.658, "bond_order": 0.73, "charge": -0.89, "hydrogen_bonds_accepted": 0, "angle_from_the_leaving_atom": 80}, {"atoms": "Si2–O4", "group": "OH", "length_ang": 1.67, "bond_order": 0.71, "charge": -0.87, "hydrogen_bonds_accepted": 1, "angle_from_the_leaving_atom": 86}, {"atoms": "Si2–O10", "group": "OH", "length_ang": 1.777, "bond_order": 0.54, "charge": -0.78, "hydrogen_bonds_accepted": 1, "angle_from_the_leaving_atom": 173}], "other_changing_bonds": [{"atoms": "O7–H27", "length_ang": 1.183, "bond_order": 0.44}, {"atoms": "O10–H27", "length_ang": 1.233, "bond_order": 0.39}], "other_imaginary_modes_counted_as_real_per_cm": ["40i"]}, {"point": "the products' complex", "molecules": "SiCH₆O₃ + SiH₄O + H₃O⁺ + 2 H₂O", "energy_without_thermal_terms_by_ωB97M-V_kJ_per_mol": -20.6, "centre": "Si2", "centre's_charge": 1.87, "centre's_neighbours": [{"atoms": "Si2–O5", "group": "OH(Si), which leaves", "length_ang": 3.798, "bond_order": 0, "charge": -0.88, "hydrogen_bonds_accepted": 1}, {"atoms": "Si2–C1", "group": "CH₃", "length_ang": 1.837, "bond_order": 0.82, "charge": -0.95}, {"atoms": "Si2–O3", "group": "OH", "length_ang": 1.65, "bond_order": 0.73, "charge": -0.88, "hydrogen_bonds_accepted": 1}, {"atoms": "Si2–O4", "group": "OH", "length_ang": 1.65, "bond_order": 0.73, "charge": -0.88, "hydrogen_bonds_accepted": 1}, {"atoms": "Si2–O9", "group": "OH", "length_ang": 1.654, "bond_order": 0.71, "charge": -0.87, "hydrogen_bonds_accepted": 1}]}], "barrier": {"range_over_the_methods_kJ_per_mol": 9.4, "that_range_as_percent_of_ωB97M-V's_barrier": 11, "by_ωB97M-V_it_runs": "from the separate reactants to saddle 2", "its_parts_by_ωB97M-V_kJ_per_mol": {"energy_in_a_vacuum": -18.0, "the_continuum": 45.7, "zero_point_energy": 3.8, "thermal_enthalpy": -3.9, "minus_T_times_entropy": 60.1}, "the_same_rise_by_the_structures'_B3LYP-D4_kJ_per_mol": 97.6}, "rates": [{"celsius": 25, "barrier_by_ωB97M-V_kJ_per_mol": 87.7, "log10_of_the_rate_per_second_with_1_mol_per_L_of_etchant": {"ωB97M-V": -2.6, "PBE0-D3(BJ)": -2.5, "r²SCAN-D4": -2.1, "LC-ωPBE-D3(BJ)": -2.7, "CCSD(T)": -3.8, "ωB97M-V in C-PCM": -2.4}, "log10_of_the_dilute_rate_constant_from_the_separate_reactants_by_ωB97M-V_L_per_mol_s": -2.6}, {"celsius": 80, "barrier_by_ωB97M-V_kJ_per_mol": 98.6, "log10_of_the_rate_per_second_with_1_mol_per_L_of_etchant": {"ωB97M-V": -1.7, "PBE0-D3(BJ)": -1.7, "r²SCAN-D4": -1.2, "LC-ωPBE-D3(BJ)": -1.9, "CCSD(T)": -2.7, "ωB97M-V in C-PCM": -1.6}}, {"celsius": 160, "barrier_by_ωB97M-V_kJ_per_mol": 114.2, "log10_of_the_rate_per_second_with_1_mol_per_L_of_etchant": {"ωB97M-V": -0.8, "PBE0-D3(BJ)": -0.8, "r²SCAN-D4": -0.4, "LC-ωPBE-D3(BJ)": -0.9, "CCSD(T)": -1.6, "ωB97M-V in C-PCM": -0.7}}], "net_reaction": {"about": "That bond's reaction with the neutral reagent, between separate molecules in the continuum with no explicit water, each at 1 mol/L but for water, which is pure. Against eight measured equilibria, ωB97M-V's net reactions are 28 kJ/mol (109%) too favourable for the four in which HF replaces a borate's OH, and 6 (47%) off on average for the rest.", "smiles": "C[Si](O)(O)O[SiH3] + O >> C[Si](O)(O)O + O[SiH3]", "free_energy_at_25_C_kJ_per_mol": {"ωB97M-V": 4.8, "PBE0-D3(BJ)": 5.0, "r²SCAN-D4": 4.0, "LC-ωPBE-D3(BJ)": 6.6, "CCSD(T)": 6.9, "ωB97M-V in C-PCM": 5.6}, "energy_without_thermal_terms_by_ωB97M-V_kJ_per_mol": 19.6}, "other_saddles_or_held_points": {"about": "These are the structures' own B3LYP-D4 energies, with no thermal terms, above the reactants' complex. None is on the paths above.", "list": [{"between": ["the reactants' complex", "the products' complex"], "is_a_saddle": true, "energy_kJ_per_mol": 104.0, "changing_bonds_ang": ["Si–O 1.83", "Si–O 2.39", "O–H 1.08", "O–H 1.40"]}]}, "starts_in_the_search": 8680, "series": ["Si–OSiH₃, with OH or CH₃ on the centre, in which what changes is the number of CH₃ groups on the centre", "Si(OH)₂R–OSiH₃, in which what changes is the group R on the centre", "Si(CH₃)(OH)₂–OSiH₃ with each etchant"], "structures_ang": {"the separate cluster": ["C -0.397 -0.706 -1.971", "Si 0.187 -0.639 -0.228", "O 1.637 -1.423 -0.179", "O -0.876 -1.294 0.856", "O 0.368 0.902 0.288", "Si 0.000 2.008 1.450", "H -0.552 -1.749 -2.290", "H -1.351 -0.166 -2.078", "H 0.341 -0.245 -2.646", "H 2.095 -1.509 0.671", "H -1.137 -2.221 0.750", "H 0.542 1.575 2.761", "H 0.614 3.298 1.059", "H -1.471 2.168 1.558"], "the reactants' complex": ["C 0.768 1.822 2.527", "Si 0.155 0.534 1.372", "O -1.161 1.060 0.488", "O 1.301 0.197 0.247", "O -0.280 -0.816 2.178", "Si -1.125 -2.230 2.226", "O -0.876 -0.909 -3.044", "O 1.575 1.939 -1.901", "O 0.941 -2.007 -1.295", "O -0.930 1.443 -2.093", "H -0.030 2.128 3.223", "H 1.101 2.712 1.970", "H 1.616 1.443 3.119", "H -1.975 1.324 0.944", "H 1.204 -0.624 -0.302", "H -0.909 -2.846 3.554", "H -2.568 -1.963 2.019", "H -0.637 -3.144 1.163", "H -0.262 -1.394 -2.439", "H -0.959 0.489 -2.507", "H -1.724 -1.377 -2.992", "H 1.669 1.405 -1.077", "H 1.809 2.848 -1.654", "H 0.619 -2.762 -0.774", "H 1.748 -2.326 -1.730", "H -1.128 1.324 -1.110", "H 0.058 1.730 -2.112"], "saddle 1": ["C -0.145 2.139 0.356", "Si -0.295 0.437 -0.362", "O -0.175 0.122 -1.982", "O -0.707 -0.819 0.657", "O 1.475 0.036 -0.216", "Si 2.517 -0.459 -1.456", "O 0.559 -1.298 3.076", "O -3.631 -1.278 -1.665", "O 2.474 0.145 1.996", "O -2.270 0.758 -0.722", "H 0.352 2.797 -0.375", "H -1.107 2.593 0.630", "H 0.494 2.104 1.252", "H -0.934 0.295 -2.555", "H -1.654 -0.950 0.813", "H 2.054 -1.732 -2.042", "H 3.814 -0.656 -0.771", "H 2.641 0.600 -2.476", "H 1.832 -0.393 2.551", "H 0.780 -2.237 3.180", "H 0.052 -1.239 2.232", "H -3.788 -1.210 -2.621", "H -3.129 -2.102 -1.555", "H 2.459 1.049 2.350", "H 1.942 0.124 0.815", "H -2.815 -0.012 -1.082", "H -2.796 1.184 -0.026"], "intermediate 1": ["C -0.151 2.140 0.347", "Si -0.331 0.435 -0.354", "O -0.180 0.095 -1.966", "O -0.702 -0.820 0.681", "O 1.468 0.039 -0.213", "Si 2.508 -0.471 -1.456", "O 0.575 -1.321 3.091", "O -3.623 -1.251 -1.692", "O 2.497 0.183 2.030", "O -2.263 0.737 -0.702", "H 0.352 2.783 -0.393", "H -1.108 2.610 0.616", "H 0.488 2.110 1.243", "H -0.931 0.245 -2.558", "H -1.644 -0.976 0.845", "H 2.042 -1.752 -2.018", "H 3.807 -0.653 -0.771", "H 2.619 0.578 -2.487", "H 1.862 -0.365 2.574", "H 0.808 -2.258 3.171", "H 0.077 -1.246 2.243", "H -3.836 -1.126 -2.631", "H -3.103 -2.071 -1.662", "H 2.457 1.083 2.393", "H 1.916 0.139 0.763", "H -2.810 -0.025 -1.086", "H -2.793 1.158 -0.005"], "saddle 2": ["C 1.295 0.706 1.737", "Si 0.417 0.475 0.120", "O 1.186 -0.095 -1.234", "O -1.249 0.363 0.126", "O 0.407 -1.589 0.547", "Si 1.172 -2.785 -0.353", "O -0.699 2.862 -2.455", "O -0.622 -2.194 2.863", "O -2.707 1.290 -2.035", "O 0.436 2.161 -0.442", "H 0.774 0.178 2.549", "H 1.379 1.769 2.010", "H 2.312 0.288 1.669", "H 1.538 0.563 -1.851", "H -1.608 -0.503 0.368", "H 2.621 -2.514 -0.457", "H 0.552 -2.896 -1.689", "H 0.957 -4.042 0.403", "H -1.546 2.298 -2.422", "H 0.319 2.848 0.233", "H -0.202 2.594 -3.246", "H -0.012 -1.985 3.589", "H -0.821 -3.138 2.968", "H -2.301 0.925 -1.212", "H -3.519 1.738 -1.749", "H 0.030 -1.850 1.448", "H -0.108 2.532 -1.485"], "the products' complex": ["C -0.031 3.140 -1.621", "Si 0.051 1.638 -0.567", "O -1.375 0.810 -0.498", "O 0.464 1.958 0.997", "O 0.793 -2.084 -0.722", "Si -0.142 -2.883 -1.848", "O 1.712 0.054 2.542", "O 0.251 -1.907 1.818", "O 1.167 0.537 -1.097", "O -2.075 -0.900 1.540", "H -0.735 3.874 -1.195", "H -0.372 2.881 -2.636", "H 0.960 3.615 -1.698", "H -1.824 0.558 -1.320", "H 0.021 2.672 1.481", "H 0.620 -3.078 -3.105", "H -1.375 -2.110 -2.138", "H -0.480 -4.189 -1.241", "H 0.503 -2.059 0.847", "H 1.298 0.811 2.063", "H 1.641 0.268 3.486", "H 0.857 -1.142 2.159", "H -0.707 -1.521 1.780", "H 2.080 0.815 -1.273", "H 0.999 -1.126 -0.895", "H -1.902 -0.233 0.833", "H -2.399 -0.397 2.304"]}, "run_times": ["search by a learned potential (OrbMol-v2) plus a model of solvation (27 atoms): 613 s on 32 vCPUs (AMD EPYC).", "convergence of saddles, with the descents to their ends, by B3LYP-D4 in C-PCM water, in PySCF, 3 runs (27 atoms): 603 to 1,068 s each on 8 vCPUs (AMD EPYC, Intel Xeon).", "relaxation of the lowest candidates by B3LYP-D4 in C-PCM water, in PySCF, 4 runs (27 atoms): 42 to 467 s each on 8 vCPUs (AMD EPYC, Intel Xeon).", "vibrations by B3LYP-D4 in C-PCM water, in PySCF, 5 runs (27 atoms): 778 to 950 s each on 16 vCPUs (AMD EPYC, Intel Xeon).", "search by a learned potential (OrbMol-v2) plus a model of solvation, 3 runs (11 to 14 atoms): 84 to 310 s each on 16 vCPUs (AMD EPYC, Intel Xeon).", "relaxation of the lowest candidates by B3LYP-D4 in C-PCM water, in PySCF, 5 runs (3 to 14 atoms): 17 to 193 s each on 4 vCPUs (AMD EPYC).", "vibrations by B3LYP-D4 in C-PCM water, in PySCF, 5 runs (3 to 14 atoms): 7 to 393 s each on 4 vCPUs (AMD EPYC, Intel Xeon).", "search by a learned potential (OrbMol-v2) plus a model of solvation, 2 runs (3 to 6 atoms): 10 to 18 s each on 4 vCPUs (AMD EPYC).", "def2-TZVPD single points in PySCF, in four functionals in SMD water, and in ωB97M-V also in C-PCM and a vacuum, 10 runs (3 to 27 atoms): 18 to 808 s each on 4 vCPUs (AMD EPYC, Intel Xeon)."]}